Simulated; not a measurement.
{"formula": "SrSnF6", "space_group": "Fm-3m", "property": "Seebeck coefficient against doping and temperature", "of": {"carriers": "holes"}, "method": {"name": "Boltzmann equation at a constant relaxation time, on HSE06's bands with spin–orbit coupling, as our own script fitted them to its levels and r²SCAN's", "program": "The DFT code and BoltzTraP2 26.3.1", "known_error": "In our only tests with gaps over 1 eV in r²SCAN, on three oxides and TiCoSb, whose gaps reach 2.2 eV, it fell short of all 14 measured coefficients, typically by a third."}, "notes": ["BoltzTraP2 interpolated the bands from 35 k-points that symmetry leaves distinct, and misses further points near the edges by about 1 meV.", "Each mass is that of one parabolic band with as many holes and the same conductivity or Seebeck coefficient.", "While one sign of carrier conducts, the coefficient depends on how the relaxation time changes with energy, and not on its length. The second set of values has scattering in proportion to the density of states, which in doped crystals missed measurements by more, nearly always falling short, and sometimes had the wrong sign.", "Doping only moves the Fermi level in the static crystal's bands, which is crude at 10²¹ per cm³. Phonon drag and polarons are left out, and whether the crystal can be so doped or so heated isn't calculated.", "The remaining notes are on the crystal's structure and ground state.", "The gap of a halide in r²SCAN is typically 25 to 35% too narrow, by our tests."], "caution": "Some of these results are doubtful; see the notes after them.", "values": {"net_doping_per_cm3": [1e+18, 1e+19, 1e+20, 1e+21], "seebeck_coefficient_microvolt_per_K": {"300 K": [848, 650, 452, 253], "600 K": [892, 693, 495, 296], "900 K": [909, 711, 512, 313]}, "seebeck_coefficient_with_scattering_by_density_of_states_microvolt_per_K": {"300 K": [827, 628, 430, 235], "600 K": [893, 695, 497, 299], "900 K": [921, 722, 524, 326]}, "conductivity_over_relaxation_time_1e18_per_ohm_m_s": {"300 K": [0.0034, 0.034, 0.34, 3.3], "600 K": [0.0026, 0.026, 0.26, 2.5], "900 K": [0.002, 0.02, 0.2, 2.0]}, "fermi_level_below_the_valence_band_top_eV": {"300 K": [-0.2, -0.14, -0.08, -0.02], "600 K": [-0.45, -0.33, -0.21, -0.09], "900 K": [-0.71, -0.53, -0.35, -0.17]}, "conductivity_mass_in_electron_masses": {"300 K": [8.2, 8.2, 8.3, 8.4], "600 K": [11, 11, 11, 11], "900 K": [14, 14, 14, 14]}, "seebeck_mass_in_electron_masses": {"300 K": [16, 16, 16, 15], "600 K": [11, 11, 11, 11], "900 K": [8.3, 8.3, 8.3, 8.1]}, "highest_power_factor_over_relaxation_time_1e10_W_per_m_K2_s": {"300 K": 21, "600 K": 22, "900 K": 19}, "doping_at_that_power_factor_per_cm3": {"300 K": 1e+21, "600 K": 1e+21, "900 K": 1e+21}, "seebeck_coefficient_at_that_power_factor_microvolt_per_K": {"300 K": 253, "600 K": 296, "900 K": 313}, "gap_of_these_bands_eV": 8.09}, "structure": {"cell": {"a": 8.756}, "sites": [["Sr", "4a", 0, 0, 0], ["Sn", "4b", 0.5, 0.5, 0.5], ["F", "24e", 0.275, 0, 0]], "relaxed_in": "r²SCAN", "starting_structure": "a calculated one, made by putting other elements into a structure from the Materials Project or the Crystallography Open Database and relaxing it with the learned potential PET-OMat"}, "ground_state": {"method": "r²SCAN", "program": "dft", "energy_above_hull_meV_per_atom": 16, "magnetic_order": "none"}, "notes_on_the_results": {"notes": ["The holes are so heavy that they may hop rather than move in bands, which the calculation assumes.", "The bands are r²SCAN's, corrected by a fit to HSE06's own levels at 35 k-points. Near the edges the fit misses a point that is left out of it by about 3 meV, on average.", "The bands have a gap of 8.09 eV, against a gap of 6.70 eV in r²SCAN with spin–orbit coupling.", "Within 0.3 eV of their top, the valence bands have maxima at Γ (one valley, shared by 2 bands) and at Γ (one valley, 0.03 eV lower).", "The highest power factor is sought among the dopings of 10¹⁷ to 10²¹ per cm³ that give the coefficient the carriers' own sign, and leave the Fermi level within 0.5 eV of the gap. At 300, 600 and 900 K it is still rising at one of those limits.", "The remaining notes are on the crystal's structure and ground state.", "The crystal lies 16 meV per atom above another structure of this formula, one from our own calculations in space group P4_2/m."]}, "run_times": {"this_property": ["r²SCAN+SOC single point with band energies, 3 runs (8 atoms, 4×4×4 k-mesh): from 7 s (bands at 4 k-points) to 13 s (bands at 16 k-points) on 4 vCPUs (AMD EPYC), summing to 32 s.", "r²SCAN+SOC single point with band energies (8 atoms, 4×4×4 k-mesh, bands at 45 k-points): 9 s on 16 vCPUs (AMD EPYC).", "Gaussian-process model of a hybrid's correction to the bands, 3 runs: 1 to 2 s each on 4 vCPUs, summing to 5 s.", "HSE06+SOC single point with band energies, 2 runs (8 atoms, 3×3×3 k-mesh, light settings): 18 s (bands at 3 k-points) and 58 s (bands at 28 k-points) on 16 vCPUs (AMD EPYC).", "BoltzTraP2, band interpolation and Boltzmann transport (8 atoms, 15 bands, 35 irreducible k-points): 9 s on 4 vCPUs (Intel Xeon).", "BoltzTraP2, band interpolation and search for valleys (8 atoms, 15 bands, 35 irreducible k-points): 3 s on 4 vCPUs (Intel Xeon).", "Together these used 26 vCPU-minutes."]}}